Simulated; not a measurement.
{"material": "amorphous WO₃", "defect": "interstitial F", "method": "These results are calculated by density functional theory, in the hybrid HSE06 unless a key names another functional. The film is modelled by 6 periodic cells, with no surface, which were chosen from 7 for a low energy and a wide gap. First the learned potential PET-MAD-S 1.6 quenched them from the melt at about 70 K/ps, with springs to keep hot anions from pairing. r²SCAN then aged each by keeping whichever of over 100 local disturbances lowered it, and r²SCAN+rVV10 relaxed it to zero stress. Plain r²SCAN then relaxed its atoms once more. Each site is a random hollow of a cell. The film only relaxes about the defect, and isn't melted or annealed with it, so an impurity that was there during growth may be bonded otherwise. The search can move the defect by a bond or more, and to another place at each charge. Our plane-wave PAW DFT code relaxed each charge at fixed volume and spin, first in r²SCAN (500 eV) from distorted starts and from the neighbouring charges' structures, and then in HSE06 (450 eV) from the best of those, at Γ. Spin–orbit coupling and zero-point motion are left out. Charged cells have Kumagai and Oba's correction, and vertical levels that of Gake et al., both in our own code, with the film's dielectric constants from perturbation theory in r²SCAN, at Γ in one to three of its cells.", "known_error": "In our tests, mostly on vacancies, H and main-group guests in oxides and nitrides, a site's thermodynamic level in HSE06 moved by 0.05 eV in VASP at the same structures (root mean square), by 0.2 in a cell four times as large, and by 0.2 with 60% more starts, which moved a mean of six sites by 0.1. Most hardly moved, and a few by 1 eV or more. Those starts moved HSE06's vertical levels by 0.4 eV, and formation energies in both HSE06 and r²SCAN by 0.2, apart from two sites in Si₃N₄. Where we compared them, HSE06's gaps of such cells lay from about 1.5 eV under measured ones (SiO₂ and AlN) to about 1 over (Nb₂O₅), so whether a level near an edge is in a real film's gap isn't settled.", "check_against_measurements": "In HSE06, eleven vertical levels in amorphous oxides were 0.9 eV from measured absorption, photoemission and detrapping energies (root mean square), which misses our bar of 0.6, though an absorption also has the attraction that these leave out. The error in a change was 1.2 eV, against 2.1 for predicting none. HSE06's thermodynamic levels in two silicate glasses failed against redox potentials in melts: under 80% of pairs were in order, and changes were worse than predicting none. A melt compensates each charge and these cells don't, and the errors follow the defect's charge, by about 1 eV for each unit.", "definitions": "A level is the Fermi level at which two relaxed charges are equal in energy, whatever barrier lies between them. A vertical level keeps the atoms of its first charge, and has no attraction between electron and hole. Each method's edges are its own highest filled and lowest empty levels of the same cell with nothing added. They can be tail states, and they and the film's own traps can lie on the miscoordinated atoms that a fast quench leaves. U is the level at which a charge gains an electron less that at which it loses one. It is given only at sites where every carrier is on or beside the defect, so its mean needn't be the difference of the mean levels. A carrier counts as spread if under about half of it lies in a sphere of 15 atoms' volume. So small a cell can't hold a shallow, hydrogen-like state. A state with no unpaired electron is spin-restricted. Each method has its own state of each charge, which is the lowest that it found, except that one with a spread carrier has to be 0.7 eV lower to count, and one with a carrier trapped elsewhere 0.5 eV. Charges that weren't tried can be lower, as the film itself can trap further carriers. A bond is any contact within 0.45 Å of the covalent radii's sum that no third atom bridges at over 80°. Formation energies have the Fermi level at the method's own valence edge, and exchange atoms with F₂ molecules. They leave out what the glass itself gained, where undoing the defect shows a gain. An atom's spin or share is that in its Voronoi cell.", "charges_tried": ["0", "−1"], "site": "5 of 6", "place_angstrom": [11.73, 4.43, 2.7], "the_host_cells_atoms_by_number_of_bonds_in_r2scan": {"O": {"1": 19, "2": 59, "3": 2, "4": 1}, "W": {"4": 2, "5": 11, "6": 14}}, "structure_before_relaxing_made_from_the_r2scan_host": {"lattice_angstrom": [[13.374, -1.443, -0.63], [-1.447, 11.248, -0.849], [-0.595, -0.816, 14.211]], "positions_angstrom": {"O1": [7.93, -0.95, 10.58], "O2": [1.66, 8.28, 4.82], "O3": [2.89, 4.2, 7.18], "O4": [11.06, 7.32, 10.98], "O5": [3.67, 4.47, -1.03], "O6": [5.8, 1.0, 13.65], "O7": [8.21, 0.71, 8.37], "O8": [-0.3, 8.32, -0.33], "O9": [2.09, 5.77, 5.51], "O10": [-0.54, 13.14, 4.36], "O11": [12.19, 4.43, -0.32], "O12": [3.42, 1.21, 6.12], "O13": [3.46, 5.69, 9.43], "O14": [5.84, 3.75, 13.63], "O15": [7.84, 7.04, 8.69], "O16": [6.9, 5.35, 4.56], "O17": [5.08, 8.54, 5.08], "O18": [1.64, 6.69, -0.65], "O19": [-0.4, 6.8, 5.9], "O20": [3.27, 6.13, 12.15], "O21": [5.88, 5.68, 10.24], "O22": [7.92, 1.1, 1.67], "O23": [0.51, 3.39, 12.7], "O24": [0.62, 9.84, 10.34], "O25": [-3.66, 6.85, 10.05], "O26": [6.2, 7.37, 2.68], "O27": [7.21, 4.53, 8.21], "O28": [2.78, 0.08, 9.19], "O29": [3.03, 1.44, 2.77], "O30": [1.18, 8.39, 12.4], "O31": [1.45, 4.8, 10.67], "O32": [3.33, 8.43, 0.15], "O33": [3.04, 2.9, 9.39], "O34": [4.44, 5.93, 4.45], "O35": [-1.07, 6.34, 11.54], "O36": [5.82, 9.74, 0.2], "O37": [1.35, 10.52, 0.43], "O38": [5.23, 7.59, 11.85], "O39": [3.17, 3.33, 4.43], "O40": [10.3, -0.29, 13.79], "O41": [6.89, 9.04, 7.17], "O42": [3.28, 7.71, 6.97], "O43": [6.28, 10.46, 12.46], "O44": [9.88, 5.69, 12.91], "O45": [1.31, 8.28, 1.88], "O46": [0.8, 8.83, 7.28], "O47": [7.24, 1.49, 10.84], "O48": [0.71, 10.76, 3.5], "O49": [3.08, -0.27, 13.44], "O50": [-1.12, 8.32, 9.1], "O51": [8.71, 9.03, 11.07], "O52": [9.65, 8.48, 6.99], "O53": [9.69, 0.83, 11.44], "O54": [10.35, 3.34, 11.51], "O55": [5.14, 7.86, 8.94], "O56": [5.92, 6.74, 6.68], "O57": [3.69, 9.47, 12.51], "O58": [5.3, 1.23, 9.15], "O59": [9.88, 8.29, 13.41], "O60": [4.44, -0.23, 11.14], "O61": [8.25, 2.56, 13.21], "O62": [5.25, 0.45, 1.33], "O63": [0.55, 3.44, 8.47], "O64": [4.39, 2.77, 0.71], "O65": [1.24, 6.07, 7.99], "O66": [1.91, 1.93, 0.27], "O67": [0.2, -0.36, 9.06], "O68": [4.63, 2.32, 11.52], "O69": [2.16, 1.4, 11.48], "O70": [-0.5, 0.79, 12.27], "O71": [8.54, 5.88, 6.47], "O72": [5.73, 7.0, 0.08], "O73": [8.07, 6.54, 11.33], "O74": [2.95, 8.22, 10.38], "O75": [3.34, 9.81, 3.1], "O76": [7.71, 7.84, 4.97], "O77": [8.01, 3.16, 5.9], "O78": [7.95, 3.98, 10.74], "O79": [5.28, 4.11, 6.17], "O80": [11.86, 4.17, 8.28], "O81": [4.6, 10.06, 7.61], "W82": [3.67, 4.66, 5.5], "W83": [8.65, 2.47, 11.57], "W84": [4.74, 2.51, 13.33], "W85": [8.14, 7.74, 6.88], "W86": [-2.12, 6.05, 13.2], "W87": [4.94, 8.34, 6.91], "W88": [11.49, 5.44, 9.33], "W89": [2.47, 1.43, 4.72], "W90": [1.18, 7.13, 6.41], "W91": [7.0, 0.33, 0.49], "W92": [0.9, 1.63, 12.73], "W93": [4.37, 6.98, 10.23], "W94": [9.6, 7.51, 11.92], "W95": [9.35, -0.67, 12.45], "W96": [2.31, 9.73, 11.35], "W97": [3.53, 1.15, 1.07], "W98": [1.75, 9.27, 3.33], "W99": [6.15, 7.06, 4.34], "W100": [7.21, 4.58, 6.31], "W101": [3.75, 1.37, 10.01], "W102": [1.88, 4.44, 8.73], "W103": [7.6, 5.56, 9.77], "W104": [1.95, 4.88, 12.42], "W105": [5.0, 8.32, -0.67], "W106": [-0.01, 9.82, 8.62], "W107": [1.42, 8.78, -0.11], "W108": [7.07, 0.12, 9.47], "F109": [11.73, 4.43, 2.7]}}, "gap_in_hse06_ev": 3.59, "gap_in_r2scan_ev": 2.62, "levels": [{"charges": "0/−1", "above_valence_edge_in_hse06_ev": 1.27, "below_conduction_edge_in_hse06_ev": 2.32, "above_valence_edge_in_r2scan_ev": 0.58, "notes_on_hse06": ["Here the spin changes on the atoms beside the F, and hardly on the F itself."]}], "vertical_levels": [{"from_charge": "0", "to_charge": "−1", "above_valence_edge_in_hse06_ev": 3.17, "below_conduction_edge_in_hse06_ev": 0.42}], "states_in_hse06": [{"charge": "0", "unpaired_electrons": 1, "carriers": "on or beside the defect", "lowest_of_the_charges_tried_at_fermi_levels": "below 1.27 eV", "formation_energy_in_hse06_ev": -0.7, "formation_energy_in_r2scan_ev": -1.01, "bonds_of_the_added_F": "W at 1.84 Å", "atoms_with_most_spin": [{"atom": "O44", "spin": 0.84, "from_the_added_atom_angstrom": 2.6, "bonds": "W at 1.93, W at 2.33 Å"}, {"atom": "O59", "spin": 0.17, "from_the_added_atom_angstrom": 4.5, "bonds": "W at 1.72 Å"}], "unpaired_electrons_tried_in_either_method": [1], "starts": {"HSE06": 1, "r²SCAN": 20}, "largest_force_ev_per_angstrom": 0.033, "relaxed_positions_of_atoms_that_moved_over_0.15_angstrom": {"O1": [7.89, -0.51, 10.37], "O4": [10.96, 7.65, 10.53], "O5": [4.11, 4.73, -1.02], "O7": [8.1, 0.45, 7.66], "O8": [-0.25, 8.22, -0.09], "O10": [-0.67, 13.13, 4.12], "O11": [12.91, 4.04, -0.92], "O12": [3.11, 1.2, 6.24], "O14": [6.18, 3.59, 13.72], "O18": [1.8, 6.67, -0.65], "O21": [5.89, 5.89, 10.3], "O23": [1.08, 3.18, 12.93], "O26": [6.17, 7.17, 2.65], "O27": [7.17, 4.65, 8.3], "O29": [3.24, 1.41, 2.89], "O35": [-1.42, 6.59, 11.79], "O38": [5.17, 7.78, 11.8], "O40": [10.16, 0.3, 13.53], "O44": [9.91, 6.37, 12.75], "O47": [7.75, 2.0, 9.69], "O49": [2.81, -0.17, 13.4], "O51": [8.62, 9.47, 11.01], "O53": [9.89, 1.11, 11.0], "O54": [10.04, 3.61, 11.97], "O57": [3.53, 9.53, 12.55], "O59": [10.36, 8.8, 13.05], "O61": [7.91, 1.71, 12.44], "O66": [1.9, 1.86, 0.58], "O67": [0.27, -0.42, 8.88], "O68": [4.94, 2.37, 11.5], "O69": [2.51, 1.48, 11.53], "O70": [-0.08, 0.7, 12.34], "O72": [5.82, 7.01, -0.06], "O73": [8.18, 6.88, 11.21], "O75": [3.32, 9.86, 3.28], "O77": [7.97, 3.17, 6.09], "O78": [7.86, 4.22, 10.89], "O80": [11.92, 4.19, 8.63], "O81": [4.56, 10.05, 7.42], "W83": [8.64, 2.55, 11.14], "W84": [4.93, 2.56, 13.29], "W86": [-2.06, 5.96, 13.57], "W88": [11.43, 5.56, 9.46], "W92": [1.34, 1.37, 12.95], "W94": [9.71, 7.98, 11.69], "W95": [9.25, -0.2, 12.23], "W103": [7.61, 5.76, 9.82], "W104": [2.1, 4.82, 12.48], "W108": [7.08, 0.24, 8.98], "F109": [11.02, 5.4, 0.33]}}, {"charge": "−1", "unpaired_electrons": 0, "lowest_of_the_charges_tried_at_fermi_levels": "above 1.27 eV", "formation_energy_in_hse06_ev": 0.57, "formation_energy_in_r2scan_ev": -0.44, "correction_included_in_hse06_ev": 0.01, "bonds_of_the_added_F": "W at 1.84 Å", "unpaired_electrons_tried_in_either_method": [0], "starts": {"HSE06": 1, "r²SCAN": 14}, "largest_force_ev_per_angstrom": 0.018, "relaxed_positions_of_atoms_that_moved_over_0.15_angstrom": {"O1": [7.87, -0.56, 10.35], "O4": [11.02, 7.62, 10.58], "O5": [4.14, 4.74, -1.05], "O7": [8.11, 0.44, 7.67], "O8": [-0.19, 8.22, -0.06], "O10": [-0.69, 13.12, 4.04], "O11": [12.95, 4.14, -0.87], "O12": [3.08, 1.23, 6.21], "O14": [6.17, 3.57, 13.77], "O18": [1.84, 6.69, -0.62], "O21": [5.86, 5.84, 10.31], "O22": [8.03, 1.11, 1.48], "O23": [1.11, 3.2, 12.96], "O26": [6.17, 7.14, 2.66], "O27": [7.14, 4.63, 8.32], "O29": [3.28, 1.41, 2.89], "O35": [-1.35, 6.57, 11.77], "O37": [1.48, 10.49, 0.5], "O38": [5.19, 7.79, 11.77], "O40": [10.22, 0.19, 13.47], "O43": [6.31, 10.43, 12.31], "O44": [10.09, 6.22, 12.68], "O45": [1.49, 8.27, 1.97], "O47": [7.71, 1.97, 9.73], "O49": [2.82, -0.19, 13.41], "O51": [8.64, 9.37, 10.95], "O53": [9.86, 1.02, 10.95], "O54": [10.15, 3.5, 11.9], "O57": [3.55, 9.54, 12.54], "O59": [10.26, 8.89, 13.01], "O61": [7.95, 1.81, 12.51], "O63": [0.57, 3.45, 8.63], "O64": [4.37, 2.73, 0.53], "O66": [1.91, 1.85, 0.6], "O67": [0.28, -0.37, 8.86], "O68": [4.98, 2.39, 11.47], "O69": [2.57, 1.52, 11.58], "O70": [-0.03, 0.72, 12.33], "O72": [5.87, 7.02, -0.08], "O73": [8.08, 6.91, 11.23], "O75": [3.35, 9.9, 3.3], "O77": [7.89, 3.13, 6.13], "O78": [7.92, 4.22, 10.89], "O80": [11.91, 4.29, 8.59], "O81": [4.57, 10.05, 7.41], "W83": [8.69, 2.52, 11.16], "W84": [4.94, 2.55, 13.27], "W86": [-2.1, 5.99, 13.55], "W88": [11.42, 5.63, 9.5], "W91": [7.14, 0.3, 0.32], "W92": [1.37, 1.38, 12.99], "W94": [9.79, 7.77, 11.82], "W95": [9.31, -0.34, 12.16], "W97": [3.67, 1.12, 1.16], "W100": [7.13, 4.58, 6.47], "W103": [7.61, 5.77, 9.89], "W104": [2.11, 4.83, 12.49], "W108": [7.09, 0.25, 8.99], "F109": [10.95, 5.31, 0.31]}}]}